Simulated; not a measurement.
{"formula": "C14H14N4O4Zn", "space_group": "Cc", "property": "effective masses", "method": {"name": "r²SCAN+rVV10 without spin–orbit coupling or phonons, as the bare bands' conductivity masses, averaged over each edge's carriers at 300 K", "program": "The DFT code and BoltzTraP2 26.3.1", "known_error": "We have no test on bands as narrow as its holes', whose masses depend strongly on the functional, and whose real carriers often hop as small polarons, while in our tests the electrons' masses of 12 semiconductors were 8% off HSE06's."}, "notes": ["A carrier's mass is the harmonic mean over directions.", "The distance to the next band is the least at one k-point, among the states within 0.1 eV of the edge.", "A density-of-states mass gives the effective density of states at 300 K, and can lie under the conductivity mass where a band isn't parabolic.", "Values are capped at 50 mₑ. A heavier mass is only rough, and the interpolation's noise can make it far too light.", "The remaining notes are on the crystal's structure and ground state.", "The gap in r²SCAN+rVV10 is typically 20 to 30% too narrow, by our tests."], "caution": "The crystal's structure or ground state is in some doubt; see the notes after the results.", "values": {"electron_mass_mₑ": 2.3, "electron_masses_by_direction_mₑ": {"at 9° from c": 1.4, "at 9° from the normal to the bc plane": 3.2, "along b": 4.1}, "electron_density_of_states_mass_mₑ": 2.3, "effective_density_of_conduction_states_at_300_K_per_cm3": 8.8e+19, "conduction_bottom_at": "Γ", "distance_to_the_next_conduction_band_eV": 0.23, "hole_mass_mₑ": 20, "hole_masses_by_direction_mₑ": {"at 11° from the normal to the bc plane": 8.4, "at 11° from c": 48, "along b": "over 50"}, "hole_density_of_states_mass_mₑ": 13, "effective_density_of_valence_states_at_300_K_per_cm3": 1.2e+21, "valence_top_at": "Γ", "distance_to_the_next_valence_band_eV": 0.0}, "structure": {"cell": {"a": 15.269, "b": 11.624, "c": 9.585, "beta": 118.58}, "sites": [["Zn", "4a", -0.0021, 0.1787, -0.0049], ["C", "4a", 0.0284, 0.289, 0.6031], ["C", "4a", 0.0409, 0.262, 0.7507], ["C", "4a", 0.1014, 0.0205, 0.4644], ["C", "4a", 0.1007, 0.3568, 0.1876], ["C", "4a", 0.1338, 0.4391, 0.3262], ["C", "4a", 0.1696, 0.1078, 0.5066], ["C", "4a", 0.2039, 0.0843, 0.1877], ["C", "4a", 0.2332, 0.4958, 0.3729], ["C", "4a", 0.2596, 0.0994, 0.6499], ["C", "4a", 0.2767, 0.0007, 0.2408], ["C", "4a", 0.3179, 0.4105, 0.424], ["C", "4a", 0.3521, 0.2323, 0.0033], ["C", "4a", 0.372, 0.2607, 0.155], ["C", "4a", 0.4316, 0.2089, 0.9729], ["O", "4a", 0.0332, 0.2825, 0.1749], ["O", "4a", 0.1345, 0.3613, 0.0941], ["O", "4a", 0.3032, 0.3054, 0.4345], ["O", "4a", 0.403, 0.4503, 0.4547], ["N", "4a", 0.1168, 0.0749, 0.0533], ["N", "4a", 0.3231, 0.191, 0.6966], ["N", "4a", 0.4174, 0.1803, 0.8262], ["N", "4a", 0.4647, 0.2636, 0.2788], ["H", "4a", 0.0305, 0.0255, 0.3561], ["H", "4a", 0.0928, 0.3084, 0.5882], ["H", "4a", 0.0755, 0.5042, 0.2947], ["H", "4a", 0.1141, 0.2616, 0.8543], ["H", "4a", 0.1369, 0.3926, 0.4275], ["H", "4a", 0.1537, 0.1827, 0.4312], ["H", "4a", 0.2155, 0.163, 0.255], ["H", "4a", 0.2314, 0.4534, 0.7756], ["H", "4a", 0.2517, 0.4448, 0.9716], ["H", "4a", 0.2761, 0.2306, 0.908], ["H", "4a", 0.3189, 0.2446, 0.6083], ["H", "4a", 0.3118, 0.2827, 0.1799], ["H", "4a", 0.3454, 0.0131, 0.3505], ["H", "4a", 0.4736, 0.1882, 0.7969]], "relaxed_in": "r²SCAN+rVV10", "starting_structure": "a measured one from the Crystallography Open Database"}, "ground_state": {"method": "r²SCAN+rVV10", "program": "dft", "energy_above_hull_meV_per_atom": 191, "magnetic_order": "none"}, "notes_on_the_results": {"notes": ["Holes, whose edge lies at Γ: 8.45 mₑ at 11° from the normal to the bc plane, 48.2 at 11° from c and 69 along b, with a harmonic mean of 19.5. Their density-of-states mass, with all bands and valleys, is 13.4 mₑ. At the edge's own wavevector, the next band lies 0.14 eV lower. Among the states within 0.1 eV of the edge, that vertical distance falls to zero.", "The remaining notes are on the crystal's structure and ground state.", "Its volume ends 5% smaller than in the measured structure from which it began."]}, "run_times": {"this_property": ["r²SCAN+rVV10 single point with band energies, 6 runs (74 atoms, 18 k-points): from 14 s (bands at 1 k-point) to 3.8 min (bands at 320 k-points) on 16 vCPUs (AMD EPYC), summing to 12 min.", "BoltzTraP2, band interpolation and Boltzmann transport (74 atoms, 6 bands, 243 irreducible k-points): 3 s on 4 vCPUs (AMD EPYC).", "Together these used 3.2 vCPU-hours."]}}